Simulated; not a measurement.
{"formula": "Ti2C", "space_group": "P-3m1", "property": "electric field gradients and quadrupole couplings", "method": {"name": "r²SCAN", "program": "dft", "known_error": "In our tests on 74 crystals, 83 quadrupole couplings of various elements lay typically 10% from the measured ones, and within 25% four times in five, though small ones can be far off."}, "notes": ["The gradients are for atoms at rest. Vzz is the tensor's principal value of largest size. A coupling is the size of eQVzz/h, for the isotope's tabulated quadrupole moment Q (Stone, IAEA, INDC(NDS)-0833, 2021)."], "caution": "Some of these results are doubtful; see the notes after them.", "structure": {"cell": {"a": 3.059, "c": 4.915}, "sites": [["Ti", "2d", "1/3", "2/3", 0.2359], ["C", "1a", 0, 0, 0]], "relaxed_in": "r²SCAN", "starting_structure": "a calculated one from the Alexandria database"}, "values": {"sites": {"Ti": {"Vzz_1e21_V_per_m2": 1.21, "asymmetry": 0.0, "Vzz_axis": "along c", "isotope": "49Ti", "quadrupole_coupling_size_MHz": 7.24, "highest_NQR_line_MHz": 1.55}, "C": {"Vzz_1e21_V_per_m2": 0.22, "asymmetry": 0.0}}}, "ground_state": {"method": "r²SCAN", "program": "dft", "energy_above_hull_meV_per_atom": 53, "magnetic_order": "none"}, "notes_on_the_results": {"notes": ["At C, a coarser mesh of k-points may change the gradient by up to a quarter, or by 0.04 × 10²¹ V/m² where it is small.", "The remaining notes are on the crystal's structure and ground state.", "Another structure of this formula, one from the Materials Project in space group Fd-3m, lies 47 meV per atom below the crystal."]}, "run_times": {"this_property": ["r²SCAN single point with electric field gradients (3 atoms, 29,808 k-points): 12 s on 16 vCPUs (Intel Xeon).", "r²SCAN single point with electric field gradients (3 atoms, 12,393 k-points): 14 s on 4 vCPUs (AMD EPYC).", "Together these used 4.1 vCPU-minutes."]}}